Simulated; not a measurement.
{"step": "CH3N(C)CH3* → CH3N(C)CH2* + H*", "face": "Co(0001)", "about": "Part of a network of reactions for the thermal atomic layer deposition of Co on itself. The slab was cut from the crystal at rev-vdW-DF2's lattice (a = 2.478, c = 4.003 Å), and is 6.0 Å thick, with its lowest 50% of atoms held. It's a magnet in rev-vdW-DF2, with up to 1.7 μB on an atom, and the learned potentials that proposed its structures take no spin. In rev-vdW-DF2's tests of this slab with Cl, CO and an adatom, a finer k-mesh than the energies' moved an energy of adsorption by up to 0.02 eV (1.2%), a wider cell (where the site was the same) by 0.01 eV (0.7%), and more held layers by 0.02 eV (0.9%), where the percentages are of those energies' mean size. r²SCAN+rVV10 makes the clean slab a stronger magnet than rev-vdW-DF2 does (1.80 μB an atom against 1.67), and can stand apart on it: counted from CH₄ and H₂, it puts a C atom 0.67 eV higher, against at most 0.13 on the pure metals without spin.", "method": "Plane-wave PAW DFT in our DFT code. rev-vdW-DF2 made the structures and vibrations, from starts that learned potentials proposed, and r²SCAN+rVV10, optB88-vdW and RPBE are single points on those structures. optB88-vdW is close kin to rev-vdW-DF2, so their agreement shows little, and RPBE has no dispersion, so it binds large fragments too weakly. A star marks what is adsorbed. Each fragment is alone in its cell on a clean face, where a film that grows is crowded and rough. Energies are electronic, with no zero-point energy unless they say so. The slab is Co64, with its lowest 32 atoms held, in a cell of 0.85 nm² by 22.5 Å, with a dipole correction. Its k-mesh is 2×2 shifted for structures and 3×3 shifted for energies, which are extrapolated from a Gaussian smearing of 0.2 eV. Each energy had a search for lower electronic states. rev-vdW-DF2's also tested for a magnet, and the other methods have spin only where it found one. Wavenumbers are with the slab held still, so by the reduced mass the stretch of a bond to one of its atoms is too low, by up to about half where that atom is much the lighter. Reactants and products are each at their lowest found, and apart, from runs that aren't among those timed here. Atoms count as bonded within 1.22 times the sum of their covalent radii plus 0.1 Å, and hollows of different stacking aren't told apart.", "search": "The learned potential PET-MAD began 18 scans and 40 guesses with the bonds half made, and refined the lowest, which it also tried at 24 other places. Another learned potential climbed from 32 copies of the lowest tops. DFT tried 2 of the lowest paths, and a lower one may exist. Moves between sites and conformers are taken to be faster than the step. One calculator jumped between all these structures, which is the likely cause of any warning on its trajectory's energy.", "known_errors": ["Against 15 barriers of small molecules on Ru, Rh, Ir and NiAl, derived from measurements (three are those of functionals that match molecular beams, one of them RPBE), the mean absolute error was 0.41 eV (46% of the mean size) in rev-vdW-DF2, 0.50 (55%) in r²SCAN+rVV10, 0.35 (39%) in optB88-vdW and 0.16 (18%) in RPBE. On average rev-vdW-DF2 put the 7 from the gas 0.56 eV (77%) too low, the 5 splittings on the surface 0.29 eV (31%) too low and the 3 recombinations 0.28 eV (22%) too high. In rev-vdW-DF2, 29 differences between them of over 0.2 eV (0.87 on average) were 58% off, and 86% had the right sign. So rev-vdW-DF2 missed our pass mark (0.2 eV and 25%, with differences under 50% off and 85% right in sign). RPBE met it. Trends between faces are barely tested. No measured case had a halogen, a precursor or a large ligand, or was on Mo or a silicide.", "A random 162 steps were searched again on PET-MAD alone, about three times as hard and from another seed. In rev-vdW-DF2 its top was over 0.1 eV lower (about 14% of a typical barrier) in 24, and that much higher in 11. Only 10 of the lower ones were converged saddles that lead to the products, and those were at most 0.5 eV lower.", "As a test of the program alone, VASP made r²SCAN+rVV10 single points on the same structures for 1099 steps of smaller fragments without spin. Its barriers differed from our DFT code's by a mean 0.004 eV (0.6% of their mean size), and by at most 0.03."], "outcome": "The top is a saddle that was converged on DFT's forces, with a negative curvature along its mode. DFT relaxations from its two sides gave the structures before and after it. Those could stop at 0.05 eV/Å, so either may be a shelf and no true minimum.", "top_above_the_reactants_eV": {"rev-vdW-DF2": 1.19, "r²SCAN+rVV10": 1.29, "optB88-vdW": 1.3, "RPBE": 1.62, "range": "0.43 eV, 32% of their mean size (0.11 eV without RPBE)"}, "reaction_energy_eV": {"rev-vdW-DF2": 0.46, "r²SCAN+rVV10": 0.54, "optB88-vdW": 0.55, "RPBE": 0.91, "range": "0.45 eV, 73% of their mean size (0.09 eV without RPBE)", "signs": "agree"}, "rates": {"about": "By transition-state theory, at kT/h over the highest in free energy of the top and the two sides, with no tunnelling, diffusion or count of equivalent paths. Where two fragments meet, a constant is per site, and is to be multiplied by both coverages. The adsorbate's atoms vibrate harmonically on a rigid slab, with imaginary modes and those under 50 cm⁻¹ raised to that, which understates the entropy of what is loosely bound.", "°C": [200, 300, 400], "forward": {"rev-vdW-DF2_zero_point_change_to_the_top_eV": -0.16, "rev-vdW-DF2_prefactor_over_the_top_at_300_°C_per_s": "4.2e+11", "log10_rate_constant_per_s": {"rev-vdW-DF2": [0.6, 2.6, 4.0], "r²SCAN+rVV10": [-0.4, 1.7, 3.2], "optB88-vdW": [-0.6, 1.6, 3.1], "RPBE": [-3.9, -1.2, 0.7], "range": [4.5, 3.8, 3.3], "range_without_RPBE": [1.2, 1.0, 0.9]}}, "backward": {"rev-vdW-DF2_zero_point_change_to_the_top_eV": -0.03, "rev-vdW-DF2_prefactor_over_the_top_at_300_°C_per_s": "1.3e+13", "log10_rate_constant_per_s": {"rev-vdW-DF2": [5.6, 7.0, 7.9], "r²SCAN+rVV10": [5.4, 6.8, 7.8], "optB88-vdW": [5.3, 6.8, 7.8], "RPBE": [5.8, 7.2, 8.1], "range": [0.5, 0.4, 0.3], "range_without_RPBE": [0.3, 0.2, 0.1]}}}, "in_rev-vdW-DF2": {"apart": {"CH3N(C)CH3*": "C to 3 Co", "CH3N(C)CH2*": "C to 3 Co; N to 1 Co; C to 1 Co", "H*": "H to 3 Co"}, "along_the_path": {"before": {"eV_against_the_top_on_the_structures_mesh": -1.15, "parting_C3–H5_Å": 1.1, "bonded": "C to 3 Co"}, "top": {"eV_against_the_top_on_the_structures_mesh": 0.0, "parting_C3–H5_Å": 1.54, "bonded": "C to 3 Co; N to 1 Co; C to 1 Co; H to 1 Co"}, "after": {"eV_against_the_top_on_the_structures_mesh": -0.5, "parting_C3–H5_Å": 2.38, "bonded": "C to 3 Co; N to 1 Co; C to 1 Co; H to 3 Co"}}, "at_the_top": {"bonds_to_the_slab_Å": {"C1–Co(s)": [1.83, 1.86, 1.92], "N2–Co(s)": [2.22], "C3–Co(s)": [2.18], "H5–Co(s)": [1.57]}, "own_bonds_Å": {"C1–N2": 1.38, "N2–C3": 1.46, "N2–C7": 1.47}, "bader_charge_e": -0.55, "bader_charges_e": {"C1": -0.09, "N2": -1.07, "C3": 0.17, "C7": 0.32}, "work_function_eV": {"clean": 5.21, "with_it": 4.04}, "d_band_centre_of_the_bonded_atoms_when_clean_eV": -1.39, "moment_of_the_cell_μB": {"clean": 106.89, "with_it": 104.28}, "largest_move_of_a_slab_atom_Å": 0.14, "wavenumbers_cm-1": "993i 93 136 185 186 246 290 344 425 488 514 618 671 845 990 1076 1102 1116 1175 1290 1380 1412 1426 1442 1703 2929 2954 3004 3015 3041", "structure_Å": "C1 0.00 0.00 1.17; N2 -1.00 -0.21 2.09; C3 -2.03 0.81 2.22; H4 -2.74 0.51 3.01; H5 -3.25 0.64 1.29; H6 -1.62 1.80 2.45; C7 -0.86 -1.20 3.18; H8 -0.08 -1.92 2.89; H9 -1.81 -1.72 3.32; H10 -0.57 -0.69 4.11; Co(s) -1.24 -0.88 -0.01; Co(s) 0.06 1.40 -0.01; Co(s) 1.30 -0.83 0.11; Co(s) -2.43 1.33 0.14"}}, "run_times": ["a search for a fragment's poses with the learned potential PET-MAD (74 atoms): 675 s on 16 vCPUs (Intel Xeon).", "a search for a step's saddles with the learned potential PET-MAD (74 atoms): 847 s on 16 vCPUs (AMD EPYC).", "rev-vdW-DF2 search for a saddle and its ends in our DFT code, with the learned potential PET-MAD choosing the steps (74 atoms): 1,828 s on 16 vCPUs (Intel Xeon).", "rev-vdW-DF2 relaxation of a slab in our DFT code (64 atoms): 82 s on 16 vCPUs (Intel Xeon).", "rev-vdW-DF2 single point on a slab in our DFT code, with a search for lower electronic states, 3 runs (64 to 74 atoms): 138 to 379 s each on 16 vCPUs (AMD EPYC, Intel Xeon).", "r²SCAN+rVV10 single point on a slab in our DFT code, with a search for lower electronic states, 2 runs (64 to 74 atoms): 241 to 258 s each on 16 vCPUs (AMD EPYC).", "optB88-vdW single point on a slab in our DFT code, with a search for lower electronic states, 2 runs (64 to 74 atoms): 209 to 277 s each on 16 vCPUs (AMD EPYC, Intel Xeon).", "RPBE single point on a slab in our DFT code, with a search for lower electronic states, 2 runs (64 to 74 atoms): 124 to 674 s each on 16 vCPUs (AMD EPYC, Intel Xeon).", "searches for saddles and their ends with a learned potential, and not DFT (74 atoms): 13 s on one shared H100.", "rev-vdW-DF2 force constants of an adsorbate by finite differences in our DFT code, 2 runs (74 atoms): 690 to 840 s each on 16 vCPUs (AMD EPYC)."]}